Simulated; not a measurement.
{"formula": "La3Ag4Si2", "space_group": "C2/m", "property": "orbital make-up of the electronic states", "method": {"name": "r²SCAN, with Löwdin's projections of the states", "program": "our DFT code", "known_error": "In our tests on 61 crystals, our DFT code and VASP agreed within 0.05 eV on a centre and 1 point on a share nine times in ten, but another choice of orbitals often changes a share by 10 to 60% of itself, and typically moves a centre by 0.1 eV, or by 0.3 for an early metal's d and 0.7 for a metal's p."}, "notes": ["Our DFT code projects the states on free atoms' orbitals, made orthogonal by Löwdin's method, and our own script averages over energy, so counts and shares are approximate.", "A shell's centre is the mean energy of the middle 80% of its filled states, over all its element's atoms, and its marks are the means around their 10% and 90% points. Its count includes its share of the bonds, so a formally empty shell has one too.", "Energies are from the Fermi level, and states are counted down to −12 eV, or −17 for La 5d and Si 3p. A shell may have gaps between its marks, so its centre is a mean and needn't be a level. Weight in a distant band can pull a mark far out, and the centre too.", "Densities of states are of both spins, and are converged to about 5%, except beside narrow peaks and in dips. Those at the Fermi level are averaged over about 0.1 eV, so beside a steep edge they take in its tail.", "The rest of the states lies in shells that aren't named, such as most elements' outer s, or in no orbital, as between the atoms. Most metals' empty p shells aren't projected on, so their neighbours' counts and shares take in part of that weight.", "The d shell of La is wide enough to take in part of the neighbours' states, so its weight in the filled states and at the Fermi level can be too high.", "The f shell of La is empty in the free atom, so its count is mixed in from other states, and its weight in the filled states and at the Fermi level depends much on the projection."], "values": {"filled_shells": {"La 5d": {"electrons_per_atom": 2.1, "centre_eV": -2.36, "lower_mark_eV": -6.3, "upper_mark_eV": -0.5}, "La 4f": {"electrons_per_atom": 0.2, "centre_eV": -1.71, "lower_mark_eV": -5.4, "upper_mark_eV": -0.3}, "Ag 4d": {"electrons_per_atom": 9.7, "centre_eV": -5.27, "lower_mark_eV": -5.9, "upper_mark_eV": -4.4}, "Si 3p": {"electrons_per_atom": 3.3, "centre_eV": -2.02, "lower_mark_eV": -5.2, "upper_mark_eV": -0.6}}, "states_at_the_fermi_level_per_eV_per_atom": 0.29, "mean_states_per_eV_per_atom_in_ranges_from_the_fermi_level": {"−1.5 to 0 eV": 0.6, "−0.3 to 0 eV": 0.29, "0 to 0.3 eV": 0.43, "0 to 1.5 eV": 0.67}, "shares_at_the_fermi_level_percent": {"La 5d": 54, "Si 3p": 14, "La 4f": 7, "Ag 4d": 4, "the rest": 22}, "states_at_the_fermi_level_per_eV_per_atom_of_its_element": {"La 5d": 0.47, "La 4f": 0.057, "Ag 4d": 0.024, "Si 3p": 0.18}}, "structure": {"cell": {"a": 11.333, "b": 4.515, "c": 8.986, "beta": 109}, "sites": [["La", "2a", 0, 0, 0], ["La", "4i", 0.332, 0, 0.3411], ["Ag", "4i", 0.0546, 0, 0.3818], ["Ag", "4i", 0.2853, 0, 0.9375], ["Si", "4i", 0.3937, 0, 0.7226]], "relaxed_in": "r²SCAN", "starting_structure": "a calculated one from the Alexandria database"}, "ground_state": {"method": "r²SCAN", "program": "our DFT code", "energy_above_hull_meV_per_atom": 29, "magnetic_order": "none"}, "notes_on_the_results": {"notes": ["Within 1.5 eV of the Fermi level the density of states, per eV and atom and averaged over about 0.1 eV, is highest (1.06) at +0.40 eV. Within 1.5 eV of the Fermi level it is lowest (0.28) at −0.25 eV."]}, "run_times": {"this_property": ["Our DFT code, r²SCAN single point with density of states (9 atoms, 405 k-points, 2,048-point k-mesh for the density of states): 37 s on 16 vCPUs (AMD EPYC)."]}}